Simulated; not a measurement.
{"formula": "Cs2LiNiCl6", "space_group": "P-3m1", "property": "orbital make-up of the electronic states", "method": {"name": "r²SCAN+U+rVV10 (U = 2.4 eV on Ni), with Löwdin's projections of the states", "program": "our DFT code", "known_error": "In our tests on eleven compounds of Cr to Ni, VASP's U, which acts on other orbitals than our DFT code's, gave the d states 1 to 9 points more of the valence edge, in one made the lowest empty state another band's, and moved the d states' centre up by up to 0.4 eV and the anion's p down by up to 0.6 in the five where those were compared, while another choice of orbitals often changes a share by 10 to 60% of itself."}, "notes": ["Our DFT code projects the states on free atoms' orbitals, made orthogonal by Löwdin's method, and our own script averages over energy, so counts and shares are approximate.", "A shell's centre is the mean energy of the middle 80% of its filled states, over all its element's atoms, and its marks are the means around their 10% and 90% points. Its count includes its share of the bonds, so a formally empty shell has one too.", "Energies are from the Fermi level, and states are counted down to −12 eV, or −17 for Cs 5p and Cl 3p. A shell may have gaps between its marks, so its centre is a mean and needn't be a level. Weight in a distant band can pull a mark far out, and the centre too.", "The U lowers the filled states of the shell that it acts on and raises the empty ones, so these figures depend on its size.", "Densities of states are of both spins, and are converged to about 5%, except beside narrow peaks and in dips. Those at the Fermi level are averaged over about 0.1 eV, so beside a steep edge they take in its tail.", "The empty d shell of Cs isn't projected on, though those of Ca, Sr and Ba are. So the other atoms' figures take in part of that weight, and can read up to about a fifth higher than they would beside one of those three.", "The rest of the states lies in shells that aren't named, such as most elements' outer s, or in no orbital, as between the atoms. Most metals' empty p shells aren't projected on, so their neighbours' counts and shares take in part of that weight.", "These states are calculated without spin–orbit coupling, which would split Cs 5p.", "The remaining notes are on the crystal's structure and ground state.", "r²SCAN+U+rVV10 can choose the wrong magnetic order, or give one to a crystal that really has none."], "caution": "The crystal's structure or ground state is in some doubt; see the notes after the results.", "values": {"filled_shells": {"Cs 5p": {"electrons_per_atom": 6.0, "centre_eV": -6.1, "lower_mark_eV": -6.2, "upper_mark_eV": -5.5}, "Ni 3d": {"electrons_per_atom": 8.2, "centre_eV": -3.39, "lower_mark_eV": -4.8, "upper_mark_eV": -1.4}, "Cl 3p": {"electrons_per_atom": 5.6, "centre_eV": -1.62, "lower_mark_eV": -3.6, "upper_mark_eV": -0.6}}, "states_at_the_fermi_level_per_eV_per_atom": 0.37, "mean_states_per_eV_per_atom_in_ranges_from_the_fermi_level": {"−1.5 to 0 eV": 1.26, "−0.3 to 0 eV": 0.33, "0 to 0.3 eV": 0.33, "0 to 1.5 eV": 0.066}, "shares_at_the_fermi_level_percent": {"Cl 3p": 82, "Ni 3d": 16, "the rest": 1}, "states_at_the_fermi_level_per_eV_per_atom_of_its_element": {"Ni 3d": 0.6, "Cl 3p": 0.5}}, "structure": {"cell": {"a": 7.034, "c": 5.975}, "sites": [["Cs", "2d", "1/3", "2/3", 0.2445], ["Li", "1a", 0, 0, 0], ["Ni", "1b", 0, 0, 0.5], ["Cl", "6i", 0.1565, 0.8435, 0.7291]], "relaxed_in": "r²SCAN+U+rVV10 (U = 2.4 eV on Ni)", "starting_structure": "a calculated one, made by putting other elements into a structure from the Materials Project or the Crystallography Open Database and relaxing it with the learned potential PET-OMat"}, "ground_state": {"method": "r²SCAN+U+rVV10", "program": "our DFT code", "energy_above_hull_meV_per_atom": 43, "magnetic_order": "ferromagnetic", "kind_of_order_is_decided_in_this_method": false}, "notes_on_the_results": {"notes": ["Within 1.5 eV of the Fermi level the density of states, per eV and atom and averaged over about 0.1 eV, is highest (2.33) at −0.70 eV. It stays above half of that from −1.38 to −0.48 eV. Within 1.5 eV of the Fermi level it is lowest (0.000) at +1.35 eV.", "The remaining notes are on the crystal's structure and ground state.", "The magnetic order is undecided, since the lowest states are too close to rank with confidence.", "The electrons with a U may settle in several states, and this is the lowest that a search found in this cell.", "The crystal comes out as a metal with its U, which suits insulators: a U favours moments, and an order of charges or orbitals that would open a gap can be missed."]}, "run_times": {"this_property": ["Our DFT code, r²SCAN+U+rVV10 single point with density of states (10 atoms, 6×6×6 k-mesh, 11×11×11 k-mesh for the density of states, spin-polarised): 49 s on 16 vCPUs (Intel Xeon)."]}}